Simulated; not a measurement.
{"formula": "PbCuAs2O7", "space_group": "P2_1/c", "property": "relaxed structure and formation energy", "method": {"name": "r²SCAN+U (U = 3 eV on Cu)", "program": "dft", "known_error": "On oxides, oxysalts and halides of mono- and divalent Cu in our tests, each left out of the fit of its elements' energies, it missed measured formation enthalpies by 0.02 eV per atom on average. Its competing phases and elements may have used any of our builds. Put on one zero, their energies agreed within 0.13 meV per atom in nine of ten, but about one magnetic run in fifty ended in another state."}, "notes": ["A learned potential took the relaxation's first steps, and DFT finished it. No distortion of lower symmetry was looked for, except any that an order of spins or orbitals brings, so the crystal may be unstable against one.", "The values with spin–orbit coupling rest on a further run, with no atom moved and the spins started along c. All the others leave it out. In our tests on four compounds of Pb, formation energies lay 0.12 eV per atom below measured enthalpies on average without the coupling, and 0.03 below with it.", "The hull is built from a list of measured and predicted phases of these elements, in the same method. Most of those were relaxed by a learned potential and then loosely by DFT, which in a few left the potential's cell as it was.", "The energies of the metals with a U, and of O₂, F₂ and Cl₂, each have a shift that is fitted to measured formation enthalpies.", "A label such as As1 counts that element's sites, in the structure's order.", "The formation energy is relative to fcc Pb, Cu's fitted energy, black As (not its usual form) and O₂'s fitted energy.", "Our list of phases has no other structure of this formula, so none was compared.", "In our tests on ten oxides and oxychlorides of divalent Cu, the gap in r²SCAN with a U missed measured ones by 0.4 eV on average, and was from 1.0 too narrow to 0.4 too wide.", "r²SCAN+U can choose the wrong magnetic order, or give one to a crystal that really has none.", "Where Cu is beyond divalent, the gap and the moments can be false: r²SCAN with a U gave both to LaCuO₃, whose films are paramagnetic metals (Wang et al., arXiv:2504.07369, 2025)."], "caution": "Some of these results are doubtful; see the notes after them.", "structure": {"cell": {"a": 5.588, "b": 8.413, "c": 14.018, "beta": 111.62}, "sites": [["Pb", "4e", 0.0177, 0.1828, 0.2253], ["Cu", "4e", 0.3189, 0.6354, 0.6172], ["As", "4e", 0.3349, 0.1901, 0.0083], ["As", "4e", 0.4088, 0.0264, 0.6589], ["O", "4e", 0.0939, 0.1752, 0.8954], ["O", "4e", 0.1575, 0.047, 0.6947], ["O", "4e", 0.2811, 0.0977, 0.1056], ["O", "4e", 0.3266, 0.6207, 0.7614], ["O", "4e", 0.3295, 0.1047, 0.5364], ["O", "4e", 0.3629, 0.6504, 0.485], ["O", "4e", 0.4992, 0.1617, 0.3469]], "relaxed_in": "r²SCAN+U (U = 3 eV on Cu)", "before_relaxation": {"source": "a calculated one from the Materials Project", "space_group": "P2_1/c", "cell": {"a": 5.704, "b": 8.51, "c": 14.195, "beta": 111.48}, "sites": [["Pb", "4e", 0.0213, 0.183, 0.2264], ["Cu", "4e", 0.3239, 0.6348, 0.6176], ["As", "4e", 0.3344, 0.1893, 0.0073], ["As", "4e", 0.4076, 0.0263, 0.6594], ["O", "4e", 0.0945, 0.1751, 0.8938], ["O", "4e", 0.1553, 0.0464, 0.6949], ["O", "4e", 0.2805, 0.0965, 0.1056], ["O", "4e", 0.326, 0.6204, 0.7606], ["O", "4e", 0.3277, 0.1037, 0.5356], ["O", "4e", 0.3615, 0.65, 0.485], ["O", "4e", 0.4971, 0.1633, 0.3459]]}}, "values": {"formation_energy_eV_per_atom": -1.388, "energy_above_hull_meV_per_atom": 0, "band_gap_eV": 2.39, "gap_is_direct": false, "least_direct_gap_eV": 2.41, "density_g_per_cm3": 5.77, "volume_Å3_per_atom": 13.92, "magnetic_order": "antiferromagnetic", "kind_of_order_is_decided_in_this_method": true, "net_moment_μB_per_formula_unit": 0.0, "formation_energy_with_spin_orbit_eV_per_atom": -1.354, "band_gap_with_spin_orbit_eV": 2.37, "dimensions_of_bonding": 3, "is_polar": false, "nearest_neighbours_Å": {"As–O": 1.66, "Cu–O": 1.96, "Pb–O": 2.49}, "neighbours": {"Pb": "8 O at 2.49 to 3.02 Å [1 more O at 3.40 Å]", "Cu": "5 O (4 at 1.96 to 2.01 and 1 at 2.27 Å) [distorted CuO₅ square pyramid]", "As1 and As2": "4 O at 1.66 to 1.77 Å [AsO₄ tetrahedron, angles 102 to 119°]", "O1": "1 As at 1.66 Å, 1 Cu at 2.27 Å (As–O–Cu 122°) and 1 Pb at 2.56 Å", "O2": "1 As at 1.66 Å and 2 Pb at 2.49 and 2.60 Å", "O3 and O6": "1 As at 1.69 Å, 1 Cu at 1.96 to 1.97 Å (As–O–Cu 116 to 119°) and 1 Pb at 2.70 to 2.94 Å", "O4": "1 As at 1.69 Å, 1 Cu at 2.01 Å (As–O–Cu 113°) and 2 Pb at 2.59 and 3.02 Å", "O5": "2 As at 1.74 and 1.77 Å (125° apart)", "O7": "1 As at 1.68 Å, 1 Cu at 1.96 Å (As–O–Cu 134°) and 1 Pb at 2.61 Å"}, "shortest_distances_of_other_pairs_Å": {"Pb–Cu": 3.72}, "lowest_mixture_of_other_formulas": [{"formula": "Pb2Cu7(AsO4)6", "space_group": "P-1", "share_of_atoms": 0.506, "formation_energy_eV_per_atom": -1.27, "structure_is_from": "the Materials Project"}, {"formula": "PbAs2O6", "space_group": "P-31m", "share_of_atoms": 0.409, "formation_energy_eV_per_atom": -1.492, "structure_is_from": "the Materials Project"}, {"formula": "Pb3(AsO4)2", "space_group": "P2_1/c", "share_of_atoms": 0.084, "formation_energy_eV_per_atom": -1.544, "structure_is_from": "the Materials Project"}], "energy_above_that_mixture_meV_per_atom": -4}, "notes_on_the_results": {"notes": ["Through its 8 O, Pb shares edges with 2 Pb, 2 Cu and 1 As, and corners with 2 Cu and 6 As. Through its 5 O, Cu shares edges with 2 Pb, and corners with 2 Pb and 5 As. Through its 4 O, As1 shares corners with 3 Pb, 3 Cu and 1 As (As–O–As 125°). Through its 4 O, As2 shares an edge with 1 Pb, and corners with 3 Pb, 2 Cu and 1 As (As–O–As 125°).", "The relaxed crystal is itself among the listed phases, one from the Materials Project, and the Materials Project or the COD lists a sample in its space group.", "Occupations of the d shells' natural orbitals, out of 1 for each spin, with U = 3 eV on Cu: Cu, majority 1.00 × 3, 0.99 × 2 and minority 1.00 × 3, 0.99, 0.30.", "The electrons with a U may settle in several states, and this is the lowest that a search found in this cell.", "The band gap is indirect, from a point near k = (0.19, 0, −0.51) to Γ. At their nearest, the two edges' k-points lie 0.27 Å⁻¹ apart. The least direct gap lies at a point near k = (0.16, 0, −0.4). Here k is in the reciprocal axes of the conventional cell."]}, "run_times": {"relaxation_and_ground_state": ["The learned potential PET-MAD, first guess at the structure, which DFT may not use (44 atoms): 18 s on 4 vCPUs (AMD EPYC).", "r²SCAN+U single point, 22 runs (spin-polarised): from 16 s (44 atoms, 16 k-points, light settings) to 1.8 min (44 atoms, 60 k-points) on 16 vCPUs, summing to 11 min.", "r²SCAN+U single point (44 atoms, 16 k-points, light settings): 22 s on 4 vCPUs (AMD EPYC).", "r²SCAN+U search for the lowest filling of the orbitals, 2 runs (44 atoms, spin-polarised, light settings): 68 s (6 k-points) and 15 min (4 k-points) on 4 vCPUs (AMD EPYC).", "r²SCAN+U relaxation (44 atoms, 16 k-points, spin-polarised, 7 steps): 42 s on 16 vCPUs (AMD EPYC).", "r²SCAN+U single point with band energies, 4 runs (44 atoms, spin-polarised): from 32 s (12 k-points, bands at 14 k-points) to 2.4 min (60 k-points, bands at 54 k-points) on 16 vCPUs (AMD EPYC), summing to 7.2 min.", "r²SCAN+U+SOC single point with band energies (44 atoms, 12 k-points, bands at 14 k-points): 93 s on 16 vCPUs (AMD EPYC).", "Together these used 6.6 vCPU-hours."]}}